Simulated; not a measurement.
{"formula": "Sr2Ge3Si", "space_group": "Fmmm", "property": "relaxed structure and formation energy", "method": {"name": "r²SCAN", "program": "dft", "known_error": "On alloys and other crystals with few anions or none in our tests, it missed measured formation enthalpies by 0.05 eV per atom and volumes by 1.5% on average. Its competing phases and elements may have used any of our builds. Put on one zero, their energies agreed within 0.13 meV per atom in nine of ten, but about one magnetic run in fifty ended in another state."}, "notes": ["A learned potential took the relaxation's first steps, and DFT finished it. No distortion of lower symmetry was looked for, except any that an order of spins or orbitals brings, so the crystal may be unstable against one.", "The hull is built from a list of measured and predicted phases of these elements, in the same method. Most of those were relaxed by a learned potential and then loosely by DFT, which in a few left the potential's cell as it was.", "The states at the Fermi level are averaged over about 0.1 eV.", "A label such as Sr1 counts that element's sites, in the structure's order.", "The formation energy is relative to fcc Sr (ferromagnetic in r²SCAN, unlike the real metal; the moments lower that metal by about 8 meV per Sr atom), diamond Ge and diamond Si.", "Our list of phases has no other structure of this formula, so none was compared."], "caution": "Some of these results are doubtful; see the notes after them.", "values": {"formation_energy_eV_per_atom": -0.45, "energy_above_hull_meV_per_atom": 85, "cohesive_energy_eV_per_atom": 3.77, "band_gap_eV": 0.0, "states_at_fermi_level_per_eV_per_atom": 0.36, "unenhanced_sommerfeld_coefficient_mJ_per_K2_per_mol_of_atoms": 0.84, "density_g_per_cm3": 4.61, "volume_Å3_per_atom": 25.31, "magnetic_order": "none", "dimensions_of_bonding": 3, "is_polar": false, "nearest_neighbours_Å": {"Ge–Si": 2.42, "Sr–Ge": 3.24}, "neighbours": {"Sr1": "8 Ge (4 at 3.24 and 4 at 3.48 Å) and 4 Si at 3.48 Å", "Sr2": "10 Ge (2 at 3.24, 4 at 3.43 and 4 at 3.58 Å) and 2 Si at 3.31 Å", "Ge1": "1 Si at 2.42 Å, 2 Ge at 2.72 Å and 6 Sr (2 at 3.24 and 4 at 3.48 Å)", "Ge2": "1 Si at 2.43 Å, 2 Ge at 2.52 and 2.72 Å and 6 Sr (2 at 3.24, 2 at 3.43 and 2 at 3.58 Å)", "Si": "3 Ge (1 at 2.42 and 2 at 2.43 Å) and 6 Sr (2 at 3.31 and 4 at 3.48 Å)"}, "lowest_mixture_of_other_formulas": [{"formula": "SrGe2", "space_group": "P-3m1", "share_of_atoms": 0.75, "formation_energy_eV_per_atom": -0.572, "structure_is_from": "the Materials Project"}, {"formula": "SrSi2", "space_group": "P4_132", "share_of_atoms": 0.25, "formation_energy_eV_per_atom": -0.424, "structure_is_from": "the Materials Project"}], "energy_above_that_mixture_meV_per_atom": 85}, "structure": {"cell": {"a": 9.147, "b": 9.334, "c": 14.228}, "sites": [["Sr", "8f", 0.25, 0.25, 0.25], ["Sr", "8g", 0.2446, 0, 0], ["Ge", "8i", 0, 0, 0.1652], ["Ge", "16m", 0, 0.2329, 0.4114], ["Si", "8i", 0, 0, 0.3352]], "relaxed_in": "r²SCAN", "before_relaxation": {"source": "a calculated one from the Alexandria database", "space_group": "Fmmm", "cell": {"a": 9.036, "b": 9.128, "c": 14.957}, "sites": [["Sr", "8f", 0.25, 0.25, 0.25], ["Sr", "8g", 0.2454, 0, 0], ["Ge", "8i", 0, 0, 0.1693], ["Ge", "16m", 0, 0.2379, 0.4127], ["Si", "8i", 0, 0, 0.3333]]}}, "notes_on_the_results": {"notes": ["In a separate calculation of its elastic constants at 0 K, a strain lowered the structure's energy, so it came out mechanically unstable. These values are for it undistorted.", "No moments survive from a start with parallel spins."]}, "run_times": {"relaxation_and_ground_state": ["The learned potential PET-MAD, first guess at the structure, which DFT may not use (12 atoms): 10 s on 4 vCPUs (AMD EPYC).", "r²SCAN single point, 3 runs (12 atoms): from 12 s (128 k-points, light settings) to 24 s (128 k-points, spin-polarised, light settings) on 4 vCPUs (AMD EPYC), summing to 52 s.", "r²SCAN single point (12 atoms, 288 k-points): 12 s on 16 vCPUs (AMD EPYC).", "r²SCAN relaxation, 2 runs (12 atoms): 14 s (147 k-points, 7 steps) and 25 s (288 k-points, 8 steps) on 16 vCPUs (AMD EPYC).", "r²SCAN single point with band energies (12 atoms, 147 k-points, bands at 136 k-points): 15 s on 16 vCPUs (AMD EPYC).", "Together these used 22 vCPU-minutes."]}}